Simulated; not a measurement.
{"formula": "CuSeO3", "space_group": "Pnma", "property": "lattice thermal conductivity", "of": {"temperature_K": 300}, "method": {"name": "the phonons' Boltzmann equation with three-phonon, four-phonon and isotope scattering but none by spins, and wave-like tunnelling between branches, on forces from r²SCAN", "program": "The DFT code, phono3py 4.13 and FourPhonon 1.3, with our own scripts for the force constants", "known_error": "In our test of r²SCAN near 300 K on 44 crystals that are bonded in three dimensions, it lay typically 13% above single crystals' measured values and 50% above polycrystals', and one in ten was off by a factor of 2. None of those was a metal or a magnet, or held hydrogen."}, "notes": ["The crystal is taken as perfectly ordered, and any mixing of its elements on one kind of site, as in a solid solution, would usually lower the conductivity, and greatly if their masses differ widely.", "The conductivity is a mean over directions, for the perfect lattice as it is at 0 K, whether or not that survives to this temperature.", "The force constants were fitted to the forces in 70 randomly displaced supercells, with Born charges found by perturbation theory with PBEsol+U, on the crystal as relaxed in that, with a U of 7 eV on Cu.", "The forces are those of the ferromagnetic state that was calculated, at 0 K. Heat that the spins carry is left out, and so is their scattering of phonons. That scattering would lower the lattice's part, above all where the spins are disordered. In our test at 300 K, MnF₂, MnO and MnTe, and NiO and Fe₂O₃ with a U, came out at 0.7 to 1.4 times their measured conductivities, but Cr₂O₃ at 3.4 times.", "The strongest bonds set the cubic forces' share, which says little of a loosely held atom.", "The carriers' medians are weighted by the heat that each mode carries, and that of the free path needn't be the product of the other two. These medians follow whichever modes still carry the heat, so more scattering can raise them.", "Branches are counted from the lowest at each wavevector.", "The phonons' mesh has 315 wavevectors, and a listed mode's share of the heat is that of all its equivalent wavevectors together. The modes nearest Γ also stand for the longer waves that the mesh misses, so their shares, and those of the lowest frequencies, depend on the mesh.", "Tunnelling between branches is in the conductivity, and is left out of the shares of the heat and of the medians.", "The grains' walls are taken to scatter every phonon. The values by axis within one grain have the bulk crystal's tunnelling.", "An element's sites are numbered in the order in which the structure lists them.", "The heat capacity and the diffusivity too are the vibrations' alone.", "Wavevectors q are in the reciprocal axes of the conventional cell.", "The remaining notes are on the crystal's structure and ground state.", "A real form can lie above another if it is made at high pressure or temperature. DFT can also misrank two forms, as r²SCAN puts rutile above anatase, and hcp Co above bcc.", "r²SCAN binds monovalent Cu in oxides too weakly against divalent Cu and the metal, by about 0.1 eV for each Cu atom in our test against measurement. So it makes Cu₂O unstable against CuO and Cu, though the real one is stable.", "r²SCAN can choose the wrong magnetic order, or give one to a crystal that really has none."], "caution": "The crystal's structure or ground state is in some doubt; see the notes after the results.", "structure": {"cell": {"a": 6.073, "b": 7.24, "c": 5.356}, "sites": [["Cu", "4a", 0, 0, 0], ["Se", "4c", 0.0453, 0.25, 0.4937], ["O", "4c", 0.068, 0.25, 0.1664], ["O", "8d", 0.2056, 0.0685, 0.5846]], "relaxed_in": "r²SCAN", "starting_structure": "a calculated one from the Materials Project"}, "values": {"conductivity_W_per_m_K": 5.2, "conductivity_by_axis_W_per_m_K": {"a": 4.8, "b": 6.6, "c": 4.3}, "isotopically_pure_conductivity_W_per_m_K": 5.3, "conductivity_in_100_nm_grains_W_per_m_K": 3.9, "conductivity_by_axis_within_one_100_nm_grain_W_per_m_K": {"a": 3.5, "b": 5.0, "c": 3.1}, "frequency_below_which_heat_is_carried_in_100_nm_grains_cm-1": {"50%": 71, "90%": 195}, "percent_of_heat_by_the_lowest_three_branches_in_100_nm_grains": 61, "lattice_thermal_diffusivity_mm2_per_s": 1.9, "isochoric_heat_capacity_MJ_per_m3_K": 2.72, "heat_carriers": {"median_free_path_nm": 25, "median_speed_km_per_s": 2.4, "median_lifetime_ps": 9.0, "percent_of_heat_capacity_that_carries_half_the_heat": 1.4}, "frequency_below_which_heat_is_carried_cm-1": {"50%": 59, "90%": 161}, "percent_of_heat_by_frequency_cm-1": {"0 to 50": 38, "50 to 100": 39, "100 to 150": 12, "150 to 200": 5, "200 to 250": 1, "250 to 300": 1, "over 300": 4}, "percent_of_heat_by_branch": {"1": 28, "2": 25, "3": 18, "4": 4, "5": 2, "6": 1, "7 to 60": 22}, "modes_that_carry_the_most_heat": [{"branch": 2, "at": "q = (1/7, 0, 0)", "equivalent_wavevectors": 2, "frequency_cm-1": 26, "speed_km_per_s": 3.2, "lifetime_ps": 63, "percent_of_heat": 2.7}, {"branch": 2, "at": "q = (0, 1/5, 1/9)", "equivalent_wavevectors": 4, "frequency_cm-1": 35, "speed_km_per_s": 3.1, "lifetime_ps": 30, "percent_of_heat": 2.2}, {"branch": 2, "at": "q = (0, 1/5, 0)", "equivalent_wavevectors": 2, "frequency_cm-1": 32, "speed_km_per_s": 3.4, "lifetime_ps": 38, "percent_of_heat": 2.2}, {"branch": 3, "at": "q = (1/7, 1/5, 1/9)", "equivalent_wavevectors": 8, "frequency_cm-1": 66, "speed_km_per_s": 4.2, "lifetime_ps": 8.8, "percent_of_heat": 2.0}, {"branch": 1, "at": "q = (0, 1/5, 1/9)", "equivalent_wavevectors": 4, "frequency_cm-1": 29, "speed_km_per_s": 2.7, "lifetime_ps": 36, "percent_of_heat": 2.0}, {"branch": 2, "at": "q = (1/7, 0, 1/9)", "equivalent_wavevectors": 4, "frequency_cm-1": 33, "speed_km_per_s": 3.1, "lifetime_ps": 28, "percent_of_heat": 1.8}, {"branch": 1, "at": "q = (1/7, 0, 0)", "equivalent_wavevectors": 2, "frequency_cm-1": 17, "speed_km_per_s": 2.1, "lifetime_ps": 100, "percent_of_heat": 1.8}, {"branch": 3, "at": "q = (1/7, 1/5, 0)", "equivalent_wavevectors": 4, "frequency_cm-1": 60, "speed_km_per_s": 4.4, "lifetime_ps": 12, "percent_of_heat": 1.8}], "heat_capacity_weighted_anharmonic_linewidth_percent_of_frequency": 2.0, "cubic_forces_at_classical_thermal_displacements_percent_of_harmonic": 16, "four_phonon_percent_of_heat_carrying_phonons_scattering": 6, "tunnelling_percent_of_conductivity": 6}, "ground_state": {"method": "r²SCAN", "program": "dft", "energy_above_hull_meV_per_atom": 16, "magnetic_order": "ferromagnetic"}, "notes_on_the_results": {"notes": ["The conductivity would be 7% higher without four-phonon scattering, and unchanged in the relaxation-time approximation.", "Our own correction for the longest sound waves, which phono3py's mesh samples poorly, gives 13% of the conductivity.", "Tunnelling isn't calculated again for the mean values without four-phonon scattering, with one isotope of each element and in grains, but is held at 0.29 W/(m K).", "By the fitted force constants, the lowest optical mode at Γ is 63 cm⁻¹, moving the atoms mostly along a, with 47% of its kinetic energy on Cu, 31% on Se and 22% on O (19% on O2); and the lowest mode of the waves that double the cell, at q = (0, 0, 1/2), is 55 cm⁻¹, moving the atoms mostly along a, with 40% of its kinetic energy on Se, 39% on Cu and 21% on O (15% on O2).", "A separate calculation of its harmonic spectrum, by frozen waves, found no imaginary mode at its own wavevectors.", "The remaining notes are on the crystal's structure and ground state.", "The crystal lies 16 meV per atom above another structure of this formula, one from the Materials Project in space group Pbca.", "Without a U, the gap in r²SCAN of a compound with moments on an open d shell can be several times too narrow."]}, "run_times": {"this_property": ["Drawing of randomly displaced supercells: 2 s on 4 vCPUs (Intel Xeon).", "r²SCAN single point, 74 runs (spin-polarised): from 23 s (60 atoms, 2×2×2 k-mesh) to 2.6 min (100 atoms, 18 k-points) on 16 vCPUs, summing to 63 min.", "PBEsol+U single point, 5 runs (20 atoms, spin-polarised): from 11 s (24 k-points, light settings) to 40 s (180 k-points) on 4 vCPUs (AMD EPYC), summing to 95 s.", "PBEsol+U search for the lowest filling of the orbitals, 2 runs (20 atoms, spin-polarised, light settings): 11 s (18 k-points) and 87 s (12 k-points) on 4 vCPUs (AMD EPYC).", "PBEsol+U relaxation (20 atoms, 48 k-points, spin-polarised, 7 steps): 17 s on 16 vCPUs (AMD EPYC).", "PBEsol+U single point with band energies, 3 runs (20 atoms, 180 k-points, spin-polarised): from 14 s (bands at 15 k-points) to 22 s (bands at 73 k-points) on 16 vCPUs (AMD EPYC), summing to 54 s.", "PBEsol+U DFPT permittivity and Born charges with their ground state (20 atoms, 72 k-points, 288-point k-mesh for the field's response in a reduced basis, spin-polarised): 4.9 min on 16 vCPUs (AMD EPYC).", "phono3py and FourPhonon, phonon Boltzmann transport with three-phonon scattering and randomly sampled four-phonon processes, after a fit of force constants to given forces (20 atoms, 315 three-phonon q-points): 4.4 min on 16 vCPUs (Intel Xeon).", "Together these used 20 vCPU-hours."]}}